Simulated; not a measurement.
{"formula": "C8H7KO2S", "space_group": "P2_1/c", "property": "point defect", "of": {"defect": "O vacancy", "site": ["O", "4e", 0.1034, 0.0613, 0.6615]}, "method": {"name": "r²SCAN+rVV10 supercell at one k-point, searched from several starting structures in PBEsol, corrected for its size, and set against HSE06's band edges", "program": "VASP 6.6.1, with our DFT code for the band edges and the permittivity, and pydefect 0.10.1 for the correction", "known_error": "Seven anion vacancies' levels were 0.6 eV from measured ones on average; formation energies were 0.5 eV off for Schottky and Frenkel pairs, nearly all in halides, and a like calculation of neutral oxygen vacancies was 0.8 eV off."}, "notes": ["Charges from +2 to −2 were calculated, in a supercell of 152 atoms whose images lie 10.7 Å apart. There, at one mean-value k-point, away from Γ, VASP relaxed eleven defect structures with PBEsol, and then, with r²SCAN+rVV10, the best at each charge that the defect held. A relaxation stops, often at its first step in the second functional, once it is predicted to gain under 4 meV more in the first or 8 meV in the second, and that gain is counted. One that runs out of steps may have up to 50 meV left. The size correction (after Kumagai and Oba) uses a static permittivity of 3.7 to 4.2 by axis.", "The remaining notes are on the crystal's structure and ground state.", "The gap in r²SCAN+rVV10 is typically 20 to 30% too narrow, by our tests."], "caution": "Some of these results are doubtful; see the notes after them.", "values": {"host_band_gap_eV": 4.31, "stable_charges": [2, 1, 0, -1], "transition_levels": [{"charges": "+2/+1", "above_valence_band_eV": 0.33, "below_conduction_band_eV": 3.98}, {"charges": "+1/0", "above_valence_band_eV": 1.69, "below_conduction_band_eV": 2.62}, {"charges": "0/-1", "above_valence_band_eV": 3.4, "below_conduction_band_eV": 0.9}], "formation_energy_with_fermi_level_at_valence_band_top_eV": {"+2": 0.24, "+1": 0.56, "0": 2.26, "-1": 5.66}, "formation_energy_with_fermi_level_in_mid_gap_eV": 2.26, "growth_for_these_energies": {"chemical_potentials_from_elements_at_0_K_eV": {"O": -2.56}, "in_equilibrium_with": ["the phases into which the crystal would decompose, in its place", "elemental C", "solid CH₄ from the Materials Project", "solid H₂O from the Materials Project"]}, "unpaired_electrons": {"+2": 0, "+1": 1, "0": 0, "-1": 1}, "capture_of_a_carrier": {"charge_before": 1, "captures": "electron", "zero_phonon_line_eV": 2.62, "relaxation_energy_eV": 0.96, "mean_phonon_energy_meV": null, "huang_rhys_factor": null, "classical_barrier_to_nonradiative_capture_eV": null, "emission_peak_if_radiative_eV": 1.66, "emission_width_at_300_K_eV": 0.6}}, "structure": {"cell": {"a": 14.976, "b": 6.944, "c": 8.187, "beta": 99.66}, "sites": [["K", "4e", 0.0609, 0.1117, 0.3023], ["H", "4e", 0.2411, 0.1126, 0.1519], ["H", "4e", 0.2604, 0.6414, 0.42], ["H", "4e", 0.3334, 0.5395, 0.7331], ["H", "4e", 0.3361, 0.2119, 0.2863], ["H", "4e", 0.4288, 0.6117, 0.4808], ["H", "4e", 0.4285, 0.0721, 0.4807], ["H", "4e", 0.5116, 0.504, 0.2582], ["C", "4e", 0.1495, 0.5791, 0.1306], ["C", "4e", 0.2508, 0.5606, 0.1667], ["C", "4e", 0.2933, 0.0852, 0.2587], ["C", "4e", 0.2983, 0.5967, 0.3246], ["C", "4e", 0.2979, 0.0017, 0.5421], ["C", "4e", 0.3923, 0.5782, 0.3583], ["C", "4e", 0.3918, 0.0221, 0.5756], ["C", "4e", 0.4385, 0.5195, 0.2335], ["O", "4e", 0.1034, 0.0613, 0.6615], ["O", "4e", 0.2465, 0.0426, 0.3929], ["S", "4e", 0.1057, 0.7093, 0.5422]], "relaxed_in": "r²SCAN+rVV10", "starting_structure": "a measured one from the Crystallography Open Database"}, "ground_state": {"method": "r²SCAN+rVV10", "program": "our DFT code", "energy_above_hull_meV_per_atom": 198, "magnetic_order": "none"}, "notes_on_the_results": {"notes": ["Aligned by the mean electrostatic potential, HSE06's valence-band top lies 0.44 eV below r²SCAN+rVV10's, and its conduction-band bottom 0.45 eV above r²SCAN+rVV10's, whose gap is 3.42 eV with the supercell's settings. Unless it is said below, a deep level stays put while those edges move, so its depth changes by that edge's shift.", "At a charge of 0, its nearest C (at first 1.24 Å away) moves about 0.05 Å inwards. At a charge of −1, with one unpaired electron and 67% of the atoms' spin on one C, its nearest C (at first 1.24 Å away) moves about 0.2 Å inwards. At a charge of +1, with one unpaired electron and 45% of the atoms' spin on one C and one S, one O atom nearby moves 1.9 Å towards the site, and then has 1 C at 1.24 Å, and one C and one S have formed a bond of 1.78 Å. At a charge of +2, one O atom nearby moves 1.9 Å towards the site, and then has 1 C at 1.22 Å, and one C and one S have formed a bond of 1.82 Å.", "By these energies the crystal can't form from H₂ and O₂ at 1000 K and 1 bar (−0.71 eV for H and −1.10 eV for O), so, of the growths that its competing phases allow, the one that needs the least of those gases is taken, whether or not it is the best. These energies put the crystal 198 meV per atom above its competing phases of other formulas, so it is taken as level with them, which narrows the chemical potentials' range or fixes them.", "At a charge of +1 the defect can capture an electron from the conduction-band bottom, which frees 2.62 eV. The atoms then rearrange, by 14.5 amu^½ Å in mass-weighted distance, and give 0.96 eV to phonons, so the emission peaks at 1.66 eV. Of that relaxation, 0.13 eV is the correction for the cell's size, mostly for the ions' polarisation beyond it. The motion and its forces are only those within the cell. An atom moves by 1.5 Å or more, so that distance is too long if a like site lies nearer. By the forces that set off that motion, the phonons' mean energy is 51 meV, and so the Huang–Rhys factor is 19. That makes the band 0.52 eV wide at half its height in the cold, and 0.60 eV at 300 K. The two states' parabolas cross 0.72 eV up, which is the classical barrier to capture without light. Any error in HSE06's gap passes into these energies. One pair of parabolas doesn't describe so long a move, so the phonons' energy, the Huang–Rhys factor and the barrier can't be trusted. The electron is taken from its band's edge, though by this method it first traps itself in this crystal, by 0.57 eV, which would lower the zero-phonon line by as much. In our tests in GaN, this method's emission peaks were 0.15 to 0.9 eV too low.", "It didn't settle on every site, so a lower one may have been missed.", "With the Fermi level at the valence-band top, the formation energy is 11.63 eV at a charge of −2. By these runs that charge is never stable, and in a larger cell the defect may not keep it.", "No growth is in equilibrium with so unstable a crystal. Its own atoms' chemical potentials are on average 0.20 eV higher than those that are used, and one element's may be many times that, which would shift the formation energies, but not the levels.", "The level (+2/+1) lies inside r²SCAN's own valence band, and would leave the gap if it moved with that edge to HSE06's. By this method, the last hole at a charge of +2 is bound hardly more deeply, if at all, than one that traps itself in the perfect crystal, which gains 0.34 eV with its self-interaction avoided. So it may belong or pass to the host, and that charge may not be stable. Only the nearest neighbours are listed, so longer bonds may be left out. HSE06 often makes so wide a gap too narrow, by a few tenths of an eV or, in the widest, by over 2 eV, so levels may lie further from one edge or both than is given, and one just inside the true gap may be missed. The edges' error also passes into the formation energies of charged states, and of those with a shallow or localised carrier.", "The remaining notes are on the crystal's structure and ground state.", "Its volume ends 6% smaller than in the measured structure from which it began. The calculation leaves out thermal and zero-point expansion."]}, "run_times": {"this_property": ["Our DFT code, r²SCAN single point, 2 runs (76 atoms): 9 s (12 k-points) and 20 s (48 k-points) on 16 vCPUs (AMD EPYC).", "Our DFT code, r²SCAN single point with band energies, 4 runs (76 atoms): from 10 s (24 k-points, bands at 4 k-points) to 27 s (12 k-points, bands at 44 k-points) on 16 vCPUs, summing to 70 s.", "Our DFT code, HSE06 single point with band energies (76 atoms, 9 k-points, bands at 4 k-points): 2.1 min on 32 vCPUs (AMD EPYC).", "Our DFT code, r²SCAN DFPT Γ-point phonons, permittivity and Born charges with their ground state (76 atoms, 12 k-points, further k-points of its own for the field's response): 3.1 min on 16 vCPUs (AMD EPYC).", "pydefect, finite-size charge corrections, 14 runs: 2 to 4 s each on 4 vCPUs, summing to 35 s.", "Its runs, timed or not, include those on the perfect crystal, and any on an element, but not those behind its hull of competing phases."]}}